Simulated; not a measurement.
{"formula": "ReB4", "space_group": "P6_3/mmc", "property": "the elastic constants, and the bulk, shear and Young's moduli", "method": {"name": "small strains, starting from the crystal as relaxed in RPBE", "program": "our DFT code", "run_in": "RPBE", "as_run": ["Our DFT code strained the relaxed crystal, in RPBE."], "by_quantity": ["bulk modulus: RPBE, Hill's mean"], "in_general": "The cell is strained slightly along each independent direction, its atoms are relaxed, and the elastic constants are read from the stresses, in the ground state's own method and magnetic order. The moduli are Hill's means for a dense polycrystal at 0 K. They say how a perfect crystal gives at first, and nothing of when it yields or breaks. Our DFT code, VASP or ABINIT gives the forces and stresses, and our own scripts fit the constants to them. Outside our DFT code they also relax the atoms, and they correct VASP's stress for its cutoff."}, "notes": ["Our DFT code strained the relaxed crystal, in RPBE."], "values": {"bulk_modulus_in_GPa": 300, "shear_modulus_in_GPa": 217, "Young's_modulus_in_GPa": 524}, "structure": {"cell": {"a": 2.951, "c": 10.866}, "sites": [["Re", "2c", "1/3", "2/3", 0.25], ["B", "4f", "1/3", "2/3", 0.042], ["B", "4f", "1/3", "2/3", 0.6154]], "relaxed_in": "RPBE", "starting_structure": "a guess, made by putting its elements into the structure of WB4 from the Open Quantum Materials Database"}, "notes_on_the_results": {"notes": ["Elastic constants in GPa (atoms relaxed under strains of about 2%, x along a and y in the plane of a and b): C₁₁ = 550, C₁₂ = 119, C₁₃ = 117, C₃₃ = 979, C₄₄ = 169.", "A polycrystal, by Hill's mean: bulk modulus 300 GPa, shear modulus 217 GPa, Young's modulus 524 GPa, Poisson's ratio 0.21."]}, "run_times": {"this_calculation": ["Our DFT code, RPBE relaxation in a fixed cell for the elastic constants, 4 runs (10 atoms, 3,703 k-points): from 7 s (4 steps) to 34 s (6 steps) on 16 vCPUs (AMD EPYC), summing to 68 s."]}}